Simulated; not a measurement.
{"formula": "Al2GeO4F2", "space_group": "Pnma", "property": "point defect", "of": {"defect": "S on F's site"}, "method": {"name": "HSE06 supercell at one k-point, with the atoms held where r²SCAN left them after a search in PBEsol, and corrected for its size", "program": "VASP 6.6.1, with our DFT code for the band gap and the permittivities, and pydefect 0.10.1 for the correction"}, "notes": ["Charges from +3 to −1 were calculated, in a supercell of 72 atoms whose images lie 9.5 Å apart. There, at one mean-value k-point, away from Γ, VASP relaxed 16 defect structures with PBEsol, and then, with r²SCAN, the best at each charge that the defect held. A relaxation stops, often at its first step in the second functional, once it is predicted to gain under 4 meV more in the first or 8 meV in the second, and that gain is counted. One that runs out of steps may have up to 50 meV left. The size correction (after Kumagai and Oba) uses a static permittivity of 6.6 to 7.0 by axis.", "The remaining notes are on the crystal's structure and ground state.", "The gap in r²SCAN is typically 20 to 30% too narrow, by our tests."], "caution": "Some of these results are doubtful; see the notes after them.", "values": {"host_band_gap_eV": 6.47, "stable_charges": [3, 1, 0, -1], "further_charges_may_be_stable": true, "transition_levels": [{"charges": "+3/+1", "above_valence_band_eV": 1.6, "below_conduction_band_eV": 4.87}, {"charges": "+1/0", "above_valence_band_eV": 2.47, "below_conduction_band_eV": 3.99}, {"charges": "0/-1", "above_valence_band_eV": 3.84, "below_conduction_band_eV": 2.63}]}, "structure": {"cell": {"a": 8.988, "b": 8.529, "c": 4.758}, "sites": [["Al", "8d", 0.131, 0.082, 0.093], ["Ge", "4c", 0.4399, 0.25, 0.9003], ["O", "4c", 0.0345, 0.25, 0.2786], ["O", "4c", 0.2462, 0.25, 0.9563], ["O", "8d", 0.0088, 0.5838, 0.2063], ["F", "8d", 0.249, 0.5534, 0.8959]], "relaxed_in": "r²SCAN", "starting_structure": "a measured one from the Crystallography Open Database"}, "ground_state": {"method": "r²SCAN", "program": "our DFT code", "energy_above_hull_meV_per_atom": 0, "magnetic_order": "none"}, "notes_on_the_results": {"notes": ["VASP then ran HSE06 on five of the defect's structures and on the perfect cell, with the atoms held. Those are the states that were stable in r²SCAN or might become so, and the hybrid hasn't tested any other charge. The valence-band top is the perfect cell's highest level, moved by r²SCAN's step from its k-point to the true top, and the gap of 6.5 eV is HSE06's by our DFT code.", "As the Fermi level rises through the gap, the defect's charge goes from +3 to +1, then 0, then −1. (+3/+1) lies 1.60 eV above the valence-band top and 4.87 eV below the conduction-band bottom. It takes more than one electron at once, but there the charge +2 lies 0.07 eV higher, so near that a negative U isn't shown. (+1/0) lies 2.47 eV above the valence-band top and 3.99 eV below the conduction-band bottom. (0/−1) lies 3.84 eV above the valence-band top and 2.63 eV below the conduction-band bottom.", "Counting from the valence-band top, the study from r²SCAN's energies, in the same gap, has (+3/+2) at 1.49 eV; (+2/+1) at 1.62 eV; (+1/0) at 2.26 eV; (0/−1) at 3.92 eV.", "At a charge of −1, it has 2 Al at 2.17 Å, where F had 2 Al at 1.82 Å, and lies 0.6 Å off the site. At a charge of 0, with one unpaired electron and 74% of the atoms' spin on one S, it has 2 Al at 2.22 Å and 2 O at 2.68 Å, where F had 2 Al at 1.82 Å and 2 O at 2.63 Å, and lies 0.6 Å off the site. At a charge of +1, it has 1 O at 1.78 Å, where F had 2 Al at 1.82 Å (of which 2 Al are now 2.34 Å away), and lies 0.9 Å off the site, and one O atom has moved 0.7 Å towards the defect's site. At a charge of +3, it has 2 O at 1.70 to 1.76 Å, where F had 2 Al at 1.82 Å (of which 2 Al are now 2.61 to 2.83 Å away), and lies 1.4 Å off the site.", "At a charge of +3, HSE06 leaves a force of 1.0 eV/Å, net of any in the perfect cell, on an atom, so that state might gain up to some tenths of an eV by relaxing.", "No charge more positive than +3 was calculated, though it may reach one, so a level may be missing. Only the nearest neighbours are listed, so longer bonds may be left out.", "HSE06 often makes so wide a gap too narrow, by a few tenths of an eV or, in the widest, by over 2 eV, so levels may lie further from one edge or both than is given, and one just inside the true gap may be missed."], "on_the_method": {"known_error": "Only two deep acceptors' levels were checked, which were 0.06 and 0.13 eV deeper than measured."}}, "run_times": {"this_property": ["Our DFT code, r²SCAN single point (36 atoms, 24 k-points): 13 s on 4 vCPUs (AMD EPYC).", "Our DFT code, HSE06 single point (36 atoms, 16 k-points): 64 s on 16 vCPUs (AMD EPYC).", "Our DFT code, r²SCAN single point with band energies (36 atoms, 54 k-points, bands at 4 k-points): 11 s on 16 vCPUs (AMD EPYC).", "Our DFT code, r²SCAN DFPT Γ-point phonons, permittivity and Born charges with their ground state (36 atoms, 24 k-points, further k-points of its own for the field's response): 81 s on 16 vCPUs (AMD EPYC).", "pydefect, finite-size charge corrections, 21 runs: 2 to 3 s each on 4 vCPUs (AMD EPYC), summing to 44 s.", "Its runs, timed or not, include those on the perfect crystal, and the semilocal search for the defect's structures."]}}